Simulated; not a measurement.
{"formula": "V4SiTe4S4", "space_group": "F-43m", "property": "refractive index and optical absorption", "method": {"name": "r²SCAN by independent particles, moved to HSE06's gap, without excitons, local fields, phonons or spin–orbit coupling", "program": "dft", "known_error": "We have no test on magnets, and in our tests on 54 other crystals with direct gaps over 1.2 eV, it missed the refractive index measured below the gap by 3% on average."}, "notes": ["In a magnet one shift for all transitions is crude, and those within an ion's own shell, which colour many such crystals, are missing. Its magnetic order, with its orbitals, has less symmetry than the given structure, and so adds to any difference between polarisations. Domains, or warmth, would average that part out. If p, d or f levels of Te form a band edge, spin–orbit coupling mixes them, which can brighten a weak or forbidden transition, though not one that parity forbids.", "Spin–orbit coupling, which is left out, may change the gap and this spectrum.", "HSE06 can open a false gap in a magnetic chalcogenide, pnictide or intermetallic compound of V, Cr, Fe, Co or Ni that is really a metal, or make a real gap far too wide: in one of our tests three times the measured one.", "The onsets share the error of HSE06's gap. In our tests on 44 magnetic insulators of 3d metals, HSE06 missed the measured gap, mostly an edge of absorption, by 0.7 eV on average, and was usually too wide.", "The remaining notes are on the crystal's structure and ground state.", "r²SCAN can choose the wrong magnetic order, or give one to a crystal that really has none."], "caution": "Some of these results are doubtful; see the notes after them.", "structure": {"cell": {"a": 10.699}, "sites": [["V", "16e", 0.4022, 0.4022, 0.4022], ["Si", "4a", 0, 0, 0], ["Te", "16e", 0.1349, 0.1349, 0.1349], ["S", "16e", 0.6168, 0.6168, 0.6168]], "relaxed_in": "r²SCAN", "starting_structure": "a calculated one, made by putting other elements into a structure from the Materials Project or the Crystallography Open Database and relaxing it with the learned potential PET-OMat"}, "values": {"refractive_index_at_long_wavelengths": 3.54, "electronic_permittivity": 12.5, "refractive_index_at_589_nm": 3.88, "abbe_number": null, "onset_of_direct_absorption_at_1_per_μm_eV": 0.97, "onset_above_band_gap_eV": 0.08, "onset_of_direct_absorption_at_10_per_μm_eV": 1.11, "direct_absorption_at_589_nm_per_μm": 13, "efficiency_of_an_ideal_solar_cell_0.5_μm_thick_by_direct_absorption_percent": 27.9}, "ground_state": {"method": "r²SCAN", "program": "dft", "energy_above_hull_meV_per_atom": 69, "magnetic_order": "antiferromagnetic", "kind_of_order_is_decided_in_this_method": false}, "notes_on_the_results": {"notes": ["Every transition is moved up by 0.44 eV, which makes the least direct gap 0.89 eV, as in HSE06. That is also its band gap.", "The transition across r²SCAN's least direct gap is forbidden or nearly so: its Kane energy 2|p|²/m is under 0.01 eV. The first transition at that point whose mean Kane energy is 1 eV or more lies 2.02 eV higher.", "The polarisations' onsets lie close together: their spread, from where one reaches 1 per μm to where all do, is 0.03 eV.", "Up to 8 eV, the mean ε₂, smoothed, has peaks of 8.5 at 1.2 eV, 10 at 2.5 eV and 12 at 3.3 eV.", "Light of 589 nm lies above the direct gap, so the index there is the real part of a complex one, which we haven't tested and which can change fast with the wavelength. The mean index doesn't rise from 656 nm to 486, where it is 3.84 and 3.60, so it has no Abbe number.", "Sunlight (AM1.5G) offers 52.1 mA/cm² above the band gap of 0.89 eV, of which a film 500 nm thick on a mirror, with no reflection at its front, absorbs 50.1. With only the radiative loss of a perfect absorber with that gap, a film's efficiency would be 27.9%.", "The order of its spins splits polarisations that the given structure makes alike, so the spread of the onsets is unsure, and the birefringence may owe something to that order.", "The remaining notes are on the crystal's structure and ground state.", "The magnetic order is undecided, since the states that were compared may fill their orbitals differently.", "In its magnetic order, a distortion strains the crystal by up to 1.0% and shifts atoms by up to 0.02 Å, which is averaged out in the structure that is given.", "Without a U, the gap in r²SCAN of a compound with moments on an open d shell can be several times too narrow."]}, "run_times": {"this_property": ["HSE06 single point with band energies (26 atoms, 18 k-points, bands at 6 k-points, spin-polarised): 1.8 min on 32 vCPUs (AMD EPYC).", "PBEsol+U single point, 2 runs (26 atoms, 4 k-points, spin-polarised): 7 to 13 s each on 4 vCPUs.", "PBEsol+U search for the lowest filling of the orbitals (26 atoms, 4 k-points, spin-polarised, light settings): 18 min on 4 vCPUs (Intel Xeon Platinum 8488C).", "PBEsol+U single point, 2 runs (26 atoms, 4 k-points, spin-polarised): 12 s to 2.4 min each on 4 vCPUs (AMD EPYC).", "HSE06 single point with band energies, with its SCF unconverged (26 atoms, 18 k-points, bands at 6 k-points, spin-polarised): 2.7 min on 32 vCPUs (AMD EPYC).", "HSE06 single point with band energies (26 atoms, 18 k-points, bands at 6 k-points, spin-polarised): 22 min on 32 vCPUs (AMD EPYC).", "r²SCAN single point with independent-particle optics, 2 runs (26 atoms, 64 k-points, spin-polarised): 59 s (1 k-point for the optics, 73 empty bands) and 46 min (153 empty bands) on 16 vCPUs (AMD EPYC).", "Together these used 28 vCPU-hours."]}}